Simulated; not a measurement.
{"formula": "GeS", "space_group": "Pmma", "property": "plasma frequency and Fermi velocity", "method": {"name": "r²SCAN+rVV10", "program": "The DFT code and BoltzTraP2 26.3.1", "known_error": "In our tests on 28 metals, its plasma frequencies missed the measured ones by 13% in the median and were mostly too high, most of all in the magnets Fe and FeSn, at 1.7 and 2.6 times the measured."}, "caution": "Some of these results are doubtful; see the notes after them.", "values": {"plasma_frequency_eV": null, "rms_fermi_velocity_1e5_m_per_s": null, "resistivity_times_mean_free_path_1e-16_ohm_m2": null}, "structure": {"cell": {"a": 4.137, "b": 3.41, "c": 7.447}, "sites": [["Ge", "2e", 0.25, 0, 0.0912], ["S", "2f", 0.25, 0.5, 0.2855]], "relaxed_in": "r²SCAN+rVV10", "starting_structure": "a calculated one from the Alexandria database"}, "ground_state": {"method": "r²SCAN+rVV10", "program": "dft", "energy_above_hull_meV_per_atom": 50, "magnetic_order": "none"}, "notes_on_the_results": {"notes": ["BoltzTraP2 interpolated the bands from 15730 irreducible k-points. The sums over the Fermi surface are at 300 K, without spin–orbit coupling. The plasma frequency is Drude's, unscreened. All electrons are taken to have one mean free path λ, which isn't calculated. Correlations that make electrons heavier are left out. The figures below failed a check, so they are only a guide, and aren't given as values.", "The plasma frequency is 0.32 eV along a, 0.09 along b and 0.09 along c, with a root mean square of 0.20. The root-mean-square velocity is 2.85 × 10⁵ m/s. On their own k-mesh, these sums have 0.005 states per eV and atom at the Fermi level.", "The resistivity times λ is 1800 × 10⁻¹⁶ Ω m² along a, 12000 along c and 12000 along b, with a harmonic mean of 4100. A product of over 999 isn't given as a value, since it is only rough, and the k-mesh's noise can make it far too low.", "With under 0.02 states per eV and atom at the Fermi level the sums are unsure, since the k-meshes may miss or misjudge such small pockets of carriers. The valence and conduction bands overlap by next to nothing, if at all, so the number of carriers depends strongly on the temperature.", "A plasma frequency under 0.2 eV may be mostly the k-mesh's noise.", "The remaining notes are on the crystal's structure and ground state.", "Another structure of this formula, a measured one (COD 2107064) in space group Pnma, lies 30 meV per atom below the crystal.", "The ground state's bands, in r²SCAN+rVV10, touch or overlap only slightly, and that functional can close a real gap."]}, "run_times": {"this_property": ["r²SCAN+rVV10 single point with band energies, 7 runs (4 atoms, 210 k-points): from 11 s to 16 s (both of those: bands at 320 k-points) on 4 vCPUs (AMD EPYC), summing to 93 s.", "r²SCAN+rVV10 single point with band energies, 8 runs (4 atoms, 210 k-points): from 7 s (bands at 810 k-points) to 23 s (bands at 3,933 k-points) on 16 vCPUs (AMD EPYC), summing to 2.3 min.", "BoltzTraP2, band interpolation and Boltzmann transport, 4 runs (4 atoms, 2 bands): from 3 s (135 irreducible k-points) to 29 s (2,184 irreducible k-points) on 4 vCPUs (AMD EPYC), summing to 40 s.", "BoltzTraP2, band interpolation and Boltzmann transport, 2 runs (4 atoms, 2 bands): 1.9 min (5,796 irreducible k-points) and 18 min (15,730 irreducible k-points) on 32 vCPUs (Intel Xeon).", "Together these used 12 vCPU-hours."]}}